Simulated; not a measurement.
{"formula": "HgGa4Sb4Te", "space_group": "R3m", "property": "point defect", "of": {"defect": "F on Te's site"}, "method": {"name": "r²SCAN+rVV10 supercell at one k-point, searched from several starting structures in PBEsol, corrected for its size, and set against HSE06's band edges", "program": "VASP 6.6.1, with our DFT code for the band edges and the permittivity, and pydefect 0.10.1 for the correction"}, "notes": ["Charges from +1 to −1 were calculated, in a supercell of 70 atoms whose images lie 11.5 Å apart. There, at one mean-value k-point, away from Γ, VASP relaxed eleven defect structures with PBEsol, and then, with r²SCAN+rVV10, the best at each charge that the defect held. A relaxation stops, often at its first step in the second functional, once it is predicted to gain under 4 meV more in the first or 8 meV in the second, and that gain is counted. One that runs out of steps may have up to 50 meV left. The size correction (after Kumagai and Oba) uses a static permittivity of 15.3 to 15.4 by axis, from our DFT code's perturbation theory with r²SCAN. That functional gives this crystal a direct gap of only 0.22 eV, so the permittivity is a rough one, from a coarse k-mesh that avoids the points of high symmetry.", "F₂ is taken as no richer than at 1000 K and 1 bar, and all else is at 0 K.", "Only the nearest neighbours are listed, so longer bonds may be left out.", "The remaining notes are on the crystal's structure and ground state.", "Without spin–orbit coupling, a narrow gap in r²SCAN+rVV10 of a compound of Sb, Te, Hg or Tl can be too wide as well as too narrow.", "With spin–orbit coupling a gap in r²SCAN+rVV10 is usually too narrow, so it needn't be nearer the real one than the gap without."], "values": {"host_band_gap_eV": 0.57, "stable_charges": [1, -1], "transition_levels": [{"charges": "+1/-1", "above_valence_band_eV": 0.16, "below_conduction_band_eV": 0.41}], "formation_energy_with_fermi_level_at_valence_band_top_eV": {"+1": 0.86, "-1": 1.19}, "formation_energy_with_fermi_level_in_mid_gap_eV": 0.9, "growth_for_these_energies": {"favours_the_defect": "most", "chemical_potentials_from_elements_at_0_K_eV": {"F": -3.79, "Te": -0.42}, "in_equilibrium_with": ["the phases into which the crystal would decompose, in its place", "elemental Sb", "solid GaSb from the Materials Project", "solid GaTe from the Materials Project", "solid GaF₃ from the Materials Project"]}}, "structure": {"cell": {"a": 4.352, "c": 54.059}, "sites": [["Hg", "3a", 0, 0, 0], ["Ga", "3a", 0, 0, 0.196], ["Ga", "3a", 0, 0, 0.3993], ["Ga", "3a", 0, 0, 0.594], ["Ga", "3a", 0, 0, 0.7976], ["Sb", "3a", 0, 0, 0.0502], ["Sb", "3a", 0, 0, 0.245], ["Sb", "3a", 0, 0, 0.4483], ["Sb", "3a", 0, 0, 0.8466], ["Te", "3a", 0, 0, 0.6425]], "relaxed_in": "r²SCAN+rVV10", "starting_structure": "a calculated one, made by putting other elements into a structure from the Materials Project or the Crystallography Open Database and relaxing it with the learned potential PET-OMat"}, "ground_state": {"method": "r²SCAN+rVV10", "program": "our DFT code", "energy_above_hull_meV_per_atom": 15, "magnetic_order": "none"}, "notes_on_the_results": {"notes": ["Aligned by the mean electrostatic potential, HSE06's valence-band top lies 0.16 eV below r²SCAN+rVV10's, and its conduction-band bottom 0.22 eV above r²SCAN+rVV10's, whose gap is 0.20 eV with the supercell's settings. Spin–orbit coupling is left out, and may narrow that gap by up to a few tenths of an eV. Unless it is said below, a deep level stays put while those edges move, so its depth changes by that edge's shift.", "The level (+1/−1) takes more than one electron at once (negative U), and there the charge 0 lies 0.14 eV higher by a hydrogen-like estimate.", "At a charge of +1, it has 1 Ga at 1.83 Å, where Te had 1 Ga at 2.62 Å and 3 Hg at 2.83 Å (of which 3 Hg are now 3.40 to 3.44 Å away), and lies 0.7 Å off the site. At a charge of −1, it has 1 Ga at 1.84 Å and 3 Hg at 2.81 to 2.92 Å, where Te had 1 Ga at 2.62 Å and 3 Hg at 2.83 Å, and lies 1.1 Å off the site, and 3 Hg atoms have moved 0.8 Å towards the defect's site.", "These energies put the crystal 15 meV per atom above its competing phases of other formulas, which is within the functional's error, so it is taken as level with them, which narrows the chemical potentials' range or fixes them."], "on_the_method": {"known_error": "Twenty donors' levels were 0.15 eV from measured ones on average, but the seven deeper than 0.1 eV were 0.4 off and the worst 1.4; formation energies were 0.5 eV off for Schottky and Frenkel pairs, nearly all in halides, and a like calculation of neutral oxygen vacancies was 0.8 eV off."}}, "run_times": {"this_property": ["Our DFT code, r²SCAN single point, 2 runs (10 atoms): 8 s (49 k-points) and 14 s (169 k-points) on 4 vCPUs (AMD EPYC).", "Our DFT code, r²SCAN single point with band energies, 3 runs (10 atoms, 100 k-points): from 12 s (bands at 3 k-points) to 18 s (bands at 55 k-points) on 4 vCPUs (AMD EPYC), summing to 47 s.", "Our DFT code, HSE06 single point with band energies, 2 runs (10 atoms, 64 k-points, bands at 3 k-points): 2.3 to 2.4 min each on 16 vCPUs (AMD EPYC).", "Our DFT code, r²SCAN single point with band energies (10 atoms, 100 k-points, bands at 4 k-points): 12 s on 4 vCPUs (Intel Xeon 6975P-C).", "Our DFT code, r²SCAN DFPT permittivity and Born charges with their ground state (10 atoms, 25 k-points): 5.8 min on 4 vCPUs (AMD EPYC 9R45).", "Our DFT code, r²SCAN DFPT Γ-point phonons with their ground state (10 atoms, 25 k-points): 52 min on 4 vCPUs (Intel Xeon 6975P-C).", "pydefect, finite-size charge corrections, 10 runs: 2 s each on 4 vCPUs (Intel Xeon), summing to 20 s.", "Its runs, timed or not, include those on the perfect crystal, and any on an element, but not those behind its hull of competing phases."]}}